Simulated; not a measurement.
{"formula": "Ba3AgTe2O9", "space_group": "P-3m1", "property": "optical response and colour of a metal", "method": {"name": "r²SCAN", "program": "dft", "known_error": "In our tests on 21 metals, its reflectance near 633 nm missed the measured one by 4 percentage points in the median, but by 19 to 28 in copper, TiN and AuAl₂, and in an earlier test by 38 in VN."}, "notes": ["The spectrum is that of independent particles, without local fields or spin–orbit coupling. The free electrons' damping isn't calculated, but taken as 0.1 eV. The transitions between bands are smeared by 0.1 eV, and their lifetimes, which would smooth peaks and dips, are left out.", "A reflectance is a flat surface's at normal incidence, and the colour is that of its mirror reflection in daylight. They and ε are means over polarisations. The film is free-standing and has that mean ε, and the sunlight is AM1.5G. The sphere is far smaller than the wavelength, and a value for a range is a mean over photon energy.", "The lowest plasmon is taken as the first energy at which ε₁ rises through zero with an ε₂ under 2, or under 5 if that zero is sharp. The strongest peak of energy loss can lie far higher."], "structure": {"cell": {"a": 5.954, "c": 7.386}, "sites": [["Ag", "1a", 0, 0, 0], ["Ba", "1b", 0, 0, 0.5], ["Ba", "2d", "1/3", "2/3", 0.1589], ["Te", "2d", "1/3", "2/3", 0.6676], ["O", "3f", 0.5, 0, 0.5], ["O", "6i", 0.1783, 0.8217, 0.8085]], "relaxed_in": "r²SCAN", "starting_structure": "a calculated one from the Alexandria database"}, "values": {"unscreened_plasma_energy_of_free_electrons_eV": 2.63, "least_unscreened_plasma_energy_over_polarisations_eV": 1.61, "polarisation_of_plasmon_and_onset": "across c", "lowest_plasmon_eV": 1.32, "interband_onset_eV": 2.02, "width_of_clear_window_above_plasmon_eV": 0.7, "reflectance_percent": {"450 nm": 18, "550 nm": 14, "633 nm": 15, "650 nm": 14}, "permittivity_at_633_nm": {"ε1": 4.6, "ε2": 2.4}, "interband_ε2": {"0.5 eV": 0.0, "0.75 eV": 0.0, "1 eV": 0.08, "1.25 eV": 0.49, "1.5 eV": 0.45, "2 eV": 2.4, "3 eV": 2.6, "5 eV": 1.5}, "colour_CIELAB": {"L*": 45, "a*": 4, "b*": -5, "C*": 7}, "sunlight_absorbed_by_an_opaque_piece_percent": 75, "daylight_through_a_10_nm_film_percent": 77, "width_of_hyperbolic_range_eV": 0.48, "absorption_of_a_small_sphere_in_water_um2_per_um3": {"400 to 700 nm": 8.7, "700 to 1350 nm": 15}, "mean_interband_ε2_from_800_to_2500_nm": 0.21}, "ground_state": {"method": "r²SCAN", "program": "dft", "energy_above_hull_meV_per_atom": 59, "magnetic_order": "none"}, "notes_on_the_results": {"notes": ["The free electrons' plasma energy is 2.63 eV (3.0 across c and 1.6 along c). The plasmon is given for light polarised across c, where the crystal conducts best. With the transitions between bands, the lowest plasmon lies at 1.32 eV, where that polarisation's ε₁ rises through zero and ε₂, with the free electrons' part, is 1.1. By axis, the lowest plasmons are: 1.32 eV across c and 0.64 eV along c.", "Up to 8 eV, the mean ε₂ of the transitions between bands has local peaks of 2.5 at 2.1 eV and 2.8 at 2.9 eV. For light polarised across c, the ε₂ of the transitions between bands first reaches 1 at 2.02 eV. It stays under 1 from the plasmon up to 2.02 eV, which is a clear window of 0.70 eV.", "At 633 nm, by axis, ε is 3.0 + 1.0i across c and 7.6 + 5.1i along c. Depending on the polarisation, it reflects 9% across c and 27% along c, a contrast of 19 points by the unrounded values.", "Between 0.5 and 5 eV, a small sphere of it in water absorbs with its most prominent peak at 1.00 eV, where its cross-section for each volume is 70 μm² per μm³ and ε is −3.6 + 1.0i for the polarisation that absorbs most. The sphere's plasmon needs ε₁ near −3.5 and a small ε₂.", "From 0.69 eV to 1.17 eV the crystal is hyperbolic: ε₁ is negative for one polarisation and positive for another, and in both larger in size than ε₂. The loss matters least at 0.81 eV, where ε is −8.5 + 1.7i across c and 2.4 + 0.48i along c. Its lower end is set by the positive ε₁, and just beyond it ε is 0.71 + 0.81i along c. Its upper end is set by the negative ε₁, and just beyond it ε is −1.0 + 1.1i across c."]}, "run_times": {"this_property": ["r²SCAN single point with independent-particle optics (15 atoms, 288 k-points, 152 bands, k·p interpolation between the k-points): 1.8 min on 4 vCPUs (AMD EPYC)."]}}